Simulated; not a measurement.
{"series": "Responses to fields and strains: Fluorite oxides with 4 La on cation sites, 2 Ce on cation sites and 2 anion vacancies, in a cell of 32 formula units, stress-free", "what_changes": "the host", "about": "These values are gathered from the members' own records, and the series may have further members that aren't given here. A pair of members is compared in the methods that have both. The methods disagree on it if two put it in opposite orders, each by more than any stated margin, and it's otherwise too close to tell if one is within that margin. Signs are counted likewise. A percentage is null where the mean size is within the margin. Agreement between methods doesn't show that they're right.", "quantities": [{"quantity": "the polar phase's mean static permittivity", "methods_and_checks": ["DFT, for one domain at 0 K, from structures that the learned potential PET-MAD proposed. Each functional has its own relaxations. Against measurements, the static permittivity of stress-free cells in r²SCAN+rVV10 had errors of −31 to +145% (8 values) in HfO2 and its alloys and −11 to +27% (6 values) in ZrO2 and its alloys."], "members": [{"member": "Hf0.5Zr0.5O2", "note": "In every method the polar cell lies 36 to 40% of the way from the pure phase to the tetragonal phase, so its piezoelectric constants can be far from an undistorted one's.", "r²SCAN+rVV10": 26.5, "r²SCAN": 27.7, "PBEsol": 28.1, "LDA": 25.9, "HSE06": 27.2}, {"member": "HfO2", "note": "In every method the polar cell lies 35 to 38% of the way from the pure phase to the tetragonal phase, so its piezoelectric constants can be far from an undistorted one's.", "r²SCAN+rVV10": 24.8, "r²SCAN": 26.1, "PBEsol": 26.7, "LDA": 25.6, "HSE06": 25.5}, {"member": "ZrO2", "note": "In every method the polar cell lies 39 to 43% of the way from the pure phase to the tetragonal phase, so its piezoelectric constants can be far from an undistorted one's.", "r²SCAN+rVV10": 29.4, "r²SCAN": 30.6, "PBEsol": 31.6, "LDA": 30.7, "HSE06": 29.9}], "agreement": {"margin": 0.3, "all methods": {"on_each_member's_sign": {"agree": 3, "disagree": 0}, "on_each_pair's_order": {"agree": 2, "disagree": 0, "too_close_to_tell": 1}}, "r²SCAN against r²SCAN+rVV10": {"on_each_member's_sign": {"agree": 3, "disagree": 0}, "on_each_pair's_order": {"agree": 3, "disagree": 0}, "mean_difference": 1.23, "mean_absolute_difference_as_percent_of_the_mean_size": 4.6, "mean_absolute_difference_in_changes_between_members_as_percent_of_their_mean_size": 2.2}, "PBEsol against r²SCAN+rVV10": {"on_each_member's_sign": {"agree": 3, "disagree": 0}, "on_each_pair's_order": {"agree": 3, "disagree": 0}, "mean_absolute_difference_as_percent_of_the_mean_size": 7.1, "mean_absolute_difference_in_changes_between_members_as_percent_of_their_mean_size": 13.0}, "LDA against r²SCAN+rVV10": {"on_each_member's_sign": {"agree": 3, "disagree": 0}, "on_each_pair's_order": {"agree": 2, "disagree": 0, "too_close_to_tell": 1}, "mean_difference": 0.5, "mean_absolute_difference_as_percent_of_the_mean_size": 3.3, "mean_absolute_difference_in_changes_between_members_as_percent_of_their_mean_size": 41.3}, "HSE06 against r²SCAN+rVV10": {"on_each_member's_sign": {"agree": 3, "disagree": 0}, "on_each_pair's_order": {"agree": 3, "disagree": 0}, "mean_difference": 0.633, "mean_absolute_difference_as_percent_of_the_mean_size": 2.4, "mean_absolute_difference_in_changes_between_members_as_percent_of_their_mean_size": 4.3}}}, {"quantity": "the polar phase's e33, in C/m²", "methods_and_checks": ["DFT, for one domain at 0 K, from structures that the learned potential PET-MAD proposed. Each functional has its own relaxations. Signs are for an axis along the polarisation, as counted from the fluorite structure. This quantity wasn't checked against measurements in HfO2 or ZrO2."], "members": [{"member": "Hf0.5Zr0.5O2", "note": "In every method the polar cell lies 36 to 40% of the way from the pure phase to the tetragonal phase, so its piezoelectric constants can be far from an undistorted one's.", "PBEsol": -0.65, "LDA": -0.65, "HSE06": -0.87}, {"member": "HfO2", "note": "In every method the polar cell lies 35 to 38% of the way from the pure phase to the tetragonal phase, so its piezoelectric constants can be far from an undistorted one's.", "r²SCAN": -0.77, "PBEsol": -0.67, "HSE06": -0.95}, {"member": "ZrO2", "note": "In every method the polar cell lies 39 to 43% of the way from the pure phase to the tetragonal phase, so its piezoelectric constants can be far from an undistorted one's.", "r²SCAN": -0.64, "PBEsol": -0.61, "LDA": -0.66, "HSE06": -0.77}]}, {"quantity": "the polar phase's d33 with its plane clamped, in pm/V", "methods_and_checks": ["DFT, for one domain at 0 K, from structures that the learned potential PET-MAD proposed. Each functional has its own relaxations. Signs are for an axis along the polarisation, as counted from the fluorite structure. This quantity wasn't checked against measurements in HfO2 or ZrO2."], "members": [{"member": "Hf0.5Zr0.5O2", "note": "In every method the polar cell lies 36 to 40% of the way from the pure phase to the tetragonal phase, so its piezoelectric constants can be far from an undistorted one's.", "PBEsol": -1.8, "LDA": -1.73, "HSE06": -2.33}, {"member": "HfO2", "note": "In every method the polar cell lies 35 to 38% of the way from the pure phase to the tetragonal phase, so its piezoelectric constants can be far from an undistorted one's.", "r²SCAN": -2.07, "PBEsol": -1.82, "LDA": -1.78, "HSE06": -2.53}, {"member": "ZrO2", "note": "In every method the polar cell lies 39 to 43% of the way from the pure phase to the tetragonal phase, so its piezoelectric constants can be far from an undistorted one's.", "r²SCAN": -1.79, "PBEsol": -1.7, "LDA": -1.77, "HSE06": -2.09}]}, {"quantity": "the tetragonal phase's mean static permittivity", "methods_and_checks": ["DFT, for one domain at 0 K, from structures that the learned potential PET-MAD proposed. Each functional has its own relaxations. Against measurements, the static permittivity of stress-free cells in r²SCAN+rVV10 had errors of −31 to +145% (8 values) in HfO2 and its alloys and −11 to +27% (6 values) in ZrO2 and its alloys."], "members": [{"member": "Hf0.5Zr0.5O2", "note": "In every method the tetragonal cell has distorted with the cell's own period, and only 26 to 46% of the Hf and Zr that could have eight bonds keep them. That can halve its permittivity.", "r²SCAN+rVV10": 31.6, "r²SCAN": 32.1, "PBEsol": 33.7, "LDA": 29.1, "HSE06": 30.4}, {"member": "HfO2", "note": "In every method the tetragonal cell has distorted with the cell's own period, and only 10 to 41% of the Hf and Zr that could have eight bonds keep them. That can halve its permittivity. In r²SCAN+rVV10 the tetragonal cell would deform if it were wholly free, so its permittivity is only that of a held cell. The other methods weren't tested for that.", "PBEsol": 29.1, "LDA": 29.7, "HSE06": 25.9}, {"member": "ZrO2", "note": "In every method the tetragonal cell has distorted with the cell's own period, and only 46 to 51% of the Hf and Zr that could have eight bonds keep them. That can halve its permittivity.", "r²SCAN+rVV10": 34.8, "r²SCAN": 39.7, "PBEsol": 38.3, "LDA": 35.5, "HSE06": 41.0}]}, {"quantity": "the monoclinic phase's mean static permittivity", "methods_and_checks": ["DFT, for one domain at 0 K, from structures that the learned potential PET-MAD proposed. Each functional has its own relaxations. Against measurements, the static permittivity of stress-free cells in r²SCAN+rVV10 had errors of −31 to +145% (8 values) in HfO2 and its alloys and −11 to +27% (6 values) in ZrO2 and its alloys."], "members": [{"member": "Hf0.5Zr0.5O2", "r²SCAN+rVV10": 20.7, "r²SCAN": 21.3, "PBEsol": 21.6, "LDA": 20.3, "HSE06": 20.6}, {"member": "HfO2", "r²SCAN+rVV10": 20.1, "r²SCAN": 20.8, "PBEsol": 21.2, "LDA": 19.9, "HSE06": 20.1}, {"member": "ZrO2", "r²SCAN+rVV10": 22.1, "r²SCAN": 22.6, "PBEsol": 22.8, "LDA": 21.4, "HSE06": 21.8}], "agreement": {"margin": 0.2, "all methods": {"on_each_member's_sign": {"agree": 3, "disagree": 0}, "on_each_pair's_order": {"agree": 3, "disagree": 0}}, "r²SCAN against r²SCAN+rVV10": {"on_each_member's_sign": {"agree": 3, "disagree": 0}, "on_each_pair's_order": {"agree": 3, "disagree": 0}, "mean_difference": 0.6, "mean_absolute_difference_as_percent_of_the_mean_size": 2.9, "mean_absolute_difference_in_changes_between_members_as_percent_of_their_mean_size": 10.0}, "PBEsol against r²SCAN+rVV10": {"on_each_member's_sign": {"agree": 3, "disagree": 0}, "on_each_pair's_order": {"agree": 3, "disagree": 0}, "mean_difference": 0.9, "mean_absolute_difference_as_percent_of_the_mean_size": 4.3, "mean_absolute_difference_in_changes_between_members_as_percent_of_their_mean_size": 20.0}, "LDA against r²SCAN+rVV10": {"on_each_member's_sign": {"agree": 3, "disagree": 0}, "on_each_pair's_order": {"agree": 3, "disagree": 0}, "mean_difference": -0.433, "mean_absolute_difference_as_percent_of_the_mean_size": 2.1, "mean_absolute_difference_in_changes_between_members_as_percent_of_their_mean_size": 25.0}, "HSE06 against r²SCAN+rVV10": {"on_each_member's_sign": {"agree": 3, "disagree": 0}, "on_each_pair's_order": {"agree": 3, "disagree": 0}, "mean_difference": -0.133, "mean_absolute_difference_as_percent_of_the_mean_size": 0.6, "mean_absolute_difference_in_changes_between_members_as_percent_of_their_mean_size": 15.0}}}]}